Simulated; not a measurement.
{"formula": "Y3Sc2", "space_group": "C2/c", "property": "magnetic ground state among collinear orders", "method": {"name": "r²SCAN", "program": "dft", "known_error": "On metals with no moment on V to Ni or in an f shell in our tests, it told rightly whether a magnet has a net moment or is an antiferromagnet in 4 of 7, gave moments to 7 of 18 that have no magnetic order, and made weak magnets' moments several times too large. Its competing phases and elements may have used any of our builds. Put on one zero, their energies agreed within 0.13 meV per atom in nine of ten, but about one magnetic run in fifty ended in another state."}, "notes": ["The moments are spins alone, and a site's is that within a sphere whose radius is about 0.4 of its atom's shortest bond.", "A label such as Y1 counts that element's sites, in the structure's order.", "r²SCAN can give a metal moments that are too large, or that the real one lacks, and can choose the wrong order."], "caution": "Some of these results are doubtful; see the notes after them.", "structure": {"cell": {"a": 11.853, "b": 6.056, "c": 9.02, "beta": 111.55}, "sites": [["Y", "4e", 0, 0.1805, 0.25], ["Y", "8f", 0.1942, 0.1655, 0.6493], ["Sc", "8f", 0.1017, 0.336, 0.951]], "relaxed_in": "r²SCAN", "starting_structure": "a calculated one from the Alexandria database"}, "values": {"magnetic_order": "ferromagnetic", "kind_of_order_is_decided_in_this_method": false, "net_moment_μB_per_formula_unit": 3.35, "magnetisation_T": 0.26, "site_moments_μB": {"Y1": 0.34, "Y2": 0.34, "Sc": 0.52}, "spin_polarisation_at_fermi_level_percent": -9, "list_of_orders": [{"order": "parallel spins", "energy_meV_per_magnetic_atom": 0}, {"order": "spins opposed in half of the Sc–Y2 pairs at 3.44 Å, half of the Sc–Sc pairs at 3.46 Å, half of the Sc–Y1 pairs at 3.46 Å and none of the Sc–Sc pairs at 3.54 Å (0.4 μB on Sc)", "energy_meV_per_magnetic_atom": 4.2}, {"order": "spins opposed in none of the Sc–Sc pairs at 3.46 Å, all of the Sc–Y1 pairs at 3.46 Å and none of the Sc–Sc pairs at 3.54 Å (0.3 μB on only 1/3 of the Y and 0.4 μB on Sc)", "energy_meV_per_magnetic_atom": 8.9}]}, "ground_state": {"method": "r²SCAN", "program": "dft", "energy_above_hull_meV_per_atom": 39}, "notes_on_the_results": {"notes": ["By their coarse meshes of k-points, the list's energies can be several meV off.", "The polarisation is averaged over about 0.1 eV, and is negative since it favours the minority spin.", "The magnetic order is undecided, since the lowest states are too close to rank with confidence. One of them has opposed spins and no net moment, and the values are for another.", "This is the lowest state found from 19 collinear starts. The list's distances and energies, per Y or Sc atom, are from rougher runs with fewer k-points, on the structure relaxed from parallel spins. With the two compared states relaxed and with the full k-points, the best other state lies 0.2 meV per Y or Sc atom higher. The list leaves out further states, from +10.1 up."]}}